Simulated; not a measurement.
{"title": "AsH₃(g) → AsH₂* + H*, at the two atoms of one dimer (bare Si and bare Sb) on Si(001)-2×1", "sort": "dissociative adsorption", "process": "epitaxy on Si from the vapour, or its doping, pretreatment or contamination", "equation": "AsH₃(g) → AsH₂* + H*", "surface": "Si(001)-2×1: rows of dimers, eight to a cell. It is clean. The site is the two atoms of one dimer (Si and Sb), which are bare. In the equation, * marks a group on the surface.", "molecules": ["arsine"], "series": [{"series": "dissociative adsorption, as the site's atoms change (reaction: AsH₃(g) → AsH₂* + H*; crystal: Si; face: (001)-2×1; cover of the other sites: none; site: the two atoms of one dimer)", "what_changes": "the site's atoms", "here": "at the two atoms of one dimer (bare Si and bare Sb)"}, {"series": "dissociative adsorption, as the reaction changes (crystal: Si; face: (001)-2×1; cover of the other sites: none; at the two atoms of one dimer (bare Si and bare Sb))", "what_changes": "the reaction", "here": "AsH₃(g) → AsH₂* + H*"}], "method": {"slab": "The slab has 7 atomic layers, and was built at the bulk's r²SCAN+rVV10 lattice constants. Its lowest two layers are held, as is the underside's ending of H. The top's reconstruction and cover were chosen, and weren't tested against others. For this record DFT relaxed all but the 64 held atoms of the slab's 144 (Si₁₁₁SbH₃₂), in a periodic cell of 15.37 by 15.37 Å at 90° (2.36 nm²) that is 25 Å high.", "dft": "Plane-wave PAW DFT in our DFT code, with a cutoff of 510 eV (around which the plane waves fade out), the single k-point (0.25, 0.25), Gaussian smearing of 0.02 eV and a dipole correction. Each gas is one molecule in a box, at the same cutoff. Structures were converged on r²SCAN+rVV10's own forces, to 0.03 eV/Å unless a doubt says otherwise, by our optimiser, in which a learned potential only chooses the next point. Each energy is then a single point with a search for lower electronic states, magnetic ones included. The values in HSE06-D3(BJ), rev-vdW-DF2 and RPBE are such single points on r²SCAN+rVV10's structures, and not those methods' own minima or saddles. RPBE has no dispersion term, so can put a state that dispersion binds, as it does a large adsorbed molecule, far too high.", "search": "Paths were searched with the potential PET-MAD (PET-MAD-S 1.6, learned from r²SCAN without spin), with D3(BJ) added. From 2 choices of reacting atoms it relaxed 637 poses with the bonds half made, tried to climb from 86 of them to saddles, and drove the bonds from 108 other starts, and found 69 paths, repeats included. The choices were of these sorts: AsH₂ goes to the Si atom and H to the Sb atom; AsH₂ goes to the Sb atom and H to the Si atom. Some of those tries were on this slab with its other bare atoms of group IV capped by H, since the potential can let them catch the fragments. A saddle from there was only a first guess on the bare slab. 4 of the lowest paths were then tried in DFT. The record gives one that runs downhill from the gas if there is one, and otherwise the lowest, preferring those without side reactions. Each saddle has a negative curvature in DFT, and was followed down on both sides. A lower path, or another reaction altogether, may exist. Any barrier between the gas and the path's start wasn't searched for in DFT.", "zero_point_terms": "They are harmonic, from the vibrations of 10 atoms at and around the reacting bonds, with all the others held. Each is for r²SCAN+rVV10's own states, and needn't suit a method whose value is between others. ", "warnings": "The optimiser's points go through the program's interface for dynamics, which can warn of a trajectory's energy whenever the search jumps to an unrelated structure. A real change of electronic state at a given structure shows against its single point, and is then listed as a doubt."}, "known_errors": ["This sort of step missed our check against measurements. Against 3 measured activation energies of hydrides' and HCl's sticking on Si(001) and Ge(001), with zero-point terms added and the lowest of our mechanisms for each, r²SCAN+rVV10 was off by 0.33 eV on average (98% of their mean size), and too low in each. On the same structures the error was 0.26 eV (77%) in HSE06-D3(BJ), 0.21 eV (62%) in rev-vdW-DF2, 0.19 eV (57%) in RPBE. An apparent activation energy of sticking is only a rough measure of the saddle's energy from the gas.", "In 94 random steps of this kind, a second search with two to four times the tries found a path more than 0.1 eV lower, or one with no barrier, in 6, where barriers averaged 1.0 eV. Six slower ones hadn't ended, and neither search can find a mechanism that wasn't among its routes.", "On our structures, mostly of non-metals, VASP's single points repeated 133 of r²SCAN+rVV10's barriers to 0.008 eV on average (1% of their mean size), and 159 reaction energies to 0.012 eV (1%). A finer k-mesh moved such values by under 0.01 eV on average (under 1%), and by 0.17 eV at most.", "Energies are electronic ones, extrapolated to no smearing, with no zero-point, thermal or entropy terms and no spin–orbit coupling. They hold for this slab and coverage, and the slab's size wasn't varied for this case."], "doubts": ["Some of these results are doubtful; see the notes after them."], "reacting_bonds": {"site_and_mechanism": "AsH₂ goes to the Si atom and H to the Sb atom", "bonds_to_form": ["As145–Si11", "H146–Sb12"], "bonds_to_break": ["As145–H146"]}, "outcome": "One saddle was found on the path.", "values": [{"quantity": "barrier", "definition": "The energy of the saddle less that of the adsorbed complex. The path itself starts 0.13 eV above the latter, and no barrier between those two was calculated.", "eV": {"r²SCAN+rVV10": 1.22, "HSE06-D3(BJ)": 1.36, "rev-vdW-DF2": 1.09, "RPBE": 1.11}, "agreement": "The slab's 3 methods with dispersion span 0.27 eV, or 22% of r²SCAN+rVV10's value.", "zero_point_term_to_add_eV": {"r²SCAN+rVV10": -0.12}}, {"quantity": "saddle's energy from the gas", "definition": "The energy of the saddle less that of the reactants apart. It's negative where the saddle lies below the gas's level.", "eV": {"r²SCAN+rVV10": 0.28, "HSE06-D3(BJ)": 0.2, "rev-vdW-DF2": 0.3, "RPBE": 0.75}, "agreement": "The slab's 3 methods with dispersion agree on the sign, and span 0.10 eV, or 36% of r²SCAN+rVV10's value. RPBE, without dispersion, has the same sign as r²SCAN+rVV10.", "zero_point_term_to_add_eV": {"r²SCAN+rVV10": -0.05}}, {"quantity": "reverse barrier", "definition": "The energy of the saddle less that of the path's end.", "eV": {"r²SCAN+rVV10": 1.02, "HSE06-D3(BJ)": 1.09, "rev-vdW-DF2": 0.97, "RPBE": 0.95}, "agreement": "The slab's 3 methods with dispersion span 0.12 eV, or 12% of r²SCAN+rVV10's value.", "zero_point_term_to_add_eV": {"r²SCAN+rVV10": -0.08}}, {"quantity": "adsorption energy", "definition": "The energy of the adsorbed complex less that of the reactants apart. It's negative where the gas binds, before it reacts. Only places near the reacting sites were searched.", "eV": {"r²SCAN+rVV10": -0.94, "HSE06-D3(BJ)": -1.16, "rev-vdW-DF2": -0.79, "RPBE": -0.35}, "agreement": "The slab's 3 methods with dispersion agree on the sign, and span 0.37 eV, or 39% of r²SCAN+rVV10's value. RPBE, without dispersion, has the same sign as r²SCAN+rVV10.", "zero_point_term_to_add_eV": {"r²SCAN+rVV10": 0.07}}, {"quantity": "reaction energy", "definition": "The energy of the path's end less that of the reactants apart. It's negative where the step releases energy. The product is the minimum in which this path ends, and may not be the lowest.", "eV": {"r²SCAN+rVV10": -0.75, "HSE06-D3(BJ)": -0.89, "rev-vdW-DF2": -0.67, "RPBE": -0.2}, "agreement": "The slab's 3 methods with dispersion agree on the sign, and span 0.22 eV, or 29% of r²SCAN+rVV10's value. RPBE, without dispersion, has the same sign as r²SCAN+rVV10.", "zero_point_term_to_add_eV": {"r²SCAN+rVV10": 0.02}}, {"quantity": "reaction energy to the lowest product found", "definition": "The same equation's energy, to the lowest product of a separate search over sites and conformers, which a learned potential proposed and DFT relaxed. No path to that product was calculated. This case's series take this value. Its route or site, before it relaxed: AsH₂ goes to the Sb atom and H to the Si atom. In it Si11 is bonded to H146, Si27, Si23 and Sb12; Sb12 is bonded to Si24, Si28, As145 and Si11; As145 is bonded to H147, H148 and Sb12; H146 is bonded to Si11.", "eV": {"r²SCAN+rVV10": -0.99, "HSE06-D3(BJ)": -1.12, "rev-vdW-DF2": -0.86, "RPBE": -0.47}, "agreement": "The slab's 3 methods with dispersion agree on the sign, and span 0.26 eV, or 26% of r²SCAN+rVV10's value. RPBE, without dispersion, has the same sign as r²SCAN+rVV10."}], "rate_constants": {"about": "log₁₀ of rates in s⁻¹ over one saddle at one site, by harmonic transition-state theory. Each takes its method's energies, and r²SCAN+rVV10's quantum vibrations of the atoms that the zero-point terms cover, with those under 50 cm⁻¹ raised to that. The spread is that of the methods with dispersion. It isn't the whole error, since tunnelling, other paths, anharmonic motion and the other atoms' entropy are left out. None is given where a barrier is too low for the theory, or from a molecule that the method binds by under 3kT. They haven't been checked against measurements, and aren't rates of growth or etching.", "tables": [{"of": "From the gas over the saddle. It's for a free site and an ideal gas at 1 Torr, and holds while adsorbed molecules mostly desorb again. None is given where they would mostly fill the site.", "rates": [{"celsius": 400, "log10_per_second": {"r²SCAN+rVV10": 0.8, "HSE06-D3(BJ)": 1.4, "rev-vdW-DF2": 0.7, "RPBE": -2.7}, "spread_in_decades": 0.7}, {"celsius": 600, "log10_per_second": {"r²SCAN+rVV10": 1.4, "HSE06-D3(BJ)": 1.8, "rev-vdW-DF2": 1.3, "RPBE": -1.3}, "spread_in_decades": 0.5}, {"celsius": 800, "log10_per_second": {"r²SCAN+rVV10": 1.8, "HSE06-D3(BJ)": 2.2, "rev-vdW-DF2": 1.7, "RPBE": -0.4}, "spread_in_decades": 0.5}, {"celsius": 1000, "log10_per_second": {"r²SCAN+rVV10": 2.1, "HSE06-D3(BJ)": 2.4, "rev-vdW-DF2": 2.1, "RPBE": 0.2}, "spread_in_decades": 0.3}]}, {"of": "From the adsorbed complex over the saddle. The molecule can desorb instead, so this doesn't rank gases by how readily they react. ", "rates": [{"celsius": 400, "log10_per_second": {"r²SCAN+rVV10": 4.8, "HSE06-D3(BJ)": 3.8, "rev-vdW-DF2": 5.8, "RPBE": 5.6}, "spread_in_decades": 2.0}, {"celsius": 600, "log10_per_second": {"r²SCAN+rVV10": 6.7, "HSE06-D3(BJ)": 6.0, "rev-vdW-DF2": 7.5, "RPBE": 7.4}, "spread_in_decades": 1.5}, {"celsius": 800, "log10_per_second": {"r²SCAN+rVV10": 8.0, "HSE06-D3(BJ)": 7.4, "rev-vdW-DF2": 8.6, "RPBE": 8.5}, "spread_in_decades": 1.2}, {"celsius": 1000, "log10_per_second": {"r²SCAN+rVV10": 8.9, "HSE06-D3(BJ)": 8.3, "rev-vdW-DF2": 9.4, "RPBE": null}, "spread_in_decades": 1.1}]}, {"of": "Backwards from the path's end over the saddle.", "rates": [{"celsius": 400, "log10_per_second": {"r²SCAN+rVV10": 6.0, "HSE06-D3(BJ)": 5.5, "rev-vdW-DF2": 6.4, "RPBE": 6.5}, "spread_in_decades": 0.9}, {"celsius": 600, "log10_per_second": {"r²SCAN+rVV10": 7.7, "HSE06-D3(BJ)": 7.3, "rev-vdW-DF2": 8.0, "RPBE": 8.1}, "spread_in_decades": 0.7}, {"celsius": 800, "log10_per_second": {"r²SCAN+rVV10": 8.8, "HSE06-D3(BJ)": 8.4, "rev-vdW-DF2": 9.0, "RPBE": 9.1}, "spread_in_decades": 0.6}, {"celsius": 1000, "log10_per_second": {"r²SCAN+rVV10": 9.5, "HSE06-D3(BJ)": 9.2, "rev-vdW-DF2": 9.7, "RPBE": 9.8}, "spread_in_decades": 0.5}]}]}, "notes": ["HSE06-D3(BJ)'s values are less sure, since the program warned of the surface before the step, the saddle, the path's end and the adsorbed complex (dispersion reference change, gap may close)."], "states": {"about": "All of these are r²SCAN+rVV10's, unless a key names another method. An atom's number is its place in the cell, and a bonded neighbour is any atom within about 1.3 times the sum of the covalent radii, which at a saddle can be a mere contact. Energies count from the surface before the step, with any arriving gas far away. An imaginary wavenumber is from DFT's curvature along a direction that the optimiser's model gave, so its size is a lower limit. Stiff vibrations are the harmonic ones above 1300 cm⁻¹, of the atoms around the reacting bonds alone. Bader's charges are left out where their basins were doubtful, and on a slab with covalent bonds between like atoms, where their signs can mislead. Löwdin's are on another scale, and are too positive by the electrons that their orbitals miss, as their mean shows. Atoms' moments are Hirshfeld's. A slab's gap and edges are those of the whole thin slab at its k-points, surface states and underside included, so they aren't the material's own. Those points omit Γ, so they can overstate even the slab's gap, and serve only to compare states. Where a molecule has no bound empty level, its LUMO is a state of its box. The dipole is the whole cell's, and is positive where its positive end is on top.", "in_order": [{"state": "the surface before the step", "is": "a minimum", "bonded_neighbours_Å": {"Si11": "Si27 2.34, Si23 2.34, Sb12 2.65", "Sb12": "Si24 2.62, Si28 2.62, Si11 2.65"}, "loewdin_charges_e": {"Si11": 0.03, "Sb12": 0.14, "mean of all atoms": 0.04}, "moments_muB": {"cell": 1.0, "Si11": 0.58}, "gap_eV": {"r²SCAN+rVV10": 0.49, "HSE06-D3(BJ)": 0.82}, "band_edges_from_the_vacuum_eV": {"r²SCAN+rVV10": {"highest_filled": -5.18, "lowest_empty": -4.69}, "HSE06-D3(BJ)": {"highest_filled": -5.3, "lowest_empty": -4.48}}, "dipole_e_Å": -0.27}, {"state": "the arriving gas", "is": "a molecule of AsH₃", "lengths_Å": {"As145–H146": 1.52}, "stiff_vibrations_per_cm": [2189, 2204, 2204], "bonded_neighbours_Å": {"As145": "H148 1.52, H147 1.52, H146 1.52", "H146": "As145 1.52"}, "loewdin_charges_e": {"As145": 0.09, "H146": 0.03, "mean of all atoms": 0.04}, "homo_lumo_gap_eV": {"r²SCAN+rVV10": 6.79, "HSE06-D3(BJ)": 6.85}}, {"state": "the adsorbed complex", "is": "a minimum off the path, the lowest that was found with the gas whole, which may lie at another site", "energy_eV": -0.94, "lengths_Å": {"As145–H146": 1.5, "As145–Si8": 2.43, "As145–Si20": 3.67}, "stiff_vibrations_per_cm": [2116, 2256, 2277], "bonded_neighbours_Å": {"Si8": "Si24 2.35, Si20 2.35, Si7 2.42, As145 2.43", "Si20": "Si35 2.34, Si8 2.35, Si4 2.38, Si36 2.38", "As145": "H146 1.50, H147 1.50, H148 1.51, Si8 2.43", "H146": "As145 1.50"}, "loewdin_charges_e": {"Si8": 0.12, "Si20": 0.03, "As145": 0.43, "H146": 0.07, "mean of all atoms": 0.04}, "moments_muB": {"cell": 1.0, "Si11": 0.59}, "gap_eV": {"r²SCAN+rVV10": 0.43, "HSE06-D3(BJ)": 0.78}, "dipole_e_Å": 0.2, "other_bonds_since_the_reactants": "Si8–As145 formed"}, {"state": "the path's start", "is": "a minimum", "energy_eV": -0.81, "lengths_Å": {"As145–Si11": 2.45, "H146–Sb12": 4.03, "As145–H146": 1.5}}, {"state": "the saddle", "is": "a saddle", "energy_eV": 0.28, "lengths_Å": {"As145–Si11": 2.4, "H146–Sb12": 2.0, "As145–H146": 1.87}, "angles_deg": {"H146–As145–Si11": 81, "As145–H146–Sb12": 122}, "imaginary_wavenumber_per_cm": 863, "stiff_vibrations_per_cm": [2177, 2221], "bonded_neighbours_Å": {"Si11": "Si23 2.34, Si27 2.34, As145 2.40, Sb12 2.64", "Sb12": "H146 2.00, Si24 2.60, Si28 2.60, Si11 2.64", "As145": "H148 1.51, H147 1.51, H146 1.87, Si11 2.40", "H146": "As145 1.87, Sb12 2.00"}, "loewdin_charges_e": {"Si11": 0.09, "Sb12": 0.22, "As145": 0.2, "H146": 0.04, "mean of all atoms": 0.04}, "moments_muB": {"cell": 1.0, "Si16": 0.16, "Si8": 0.15, "Si3": 0.13}, "gap_eV": {"r²SCAN+rVV10": 0.14, "HSE06-D3(BJ)": 0.24}, "dipole_e_Å": 0.1}, {"state": "the path's end", "is": "a minimum", "energy_eV": -0.75, "lengths_Å": {"As145–Si11": 2.38, "H146–Sb12": 1.7, "As145–H146": 4.11}, "stiff_vibrations_per_cm": [1939, 2113, 2153], "bonded_neighbours_Å": {"Si11": "Si23 2.35, Si27 2.36, As145 2.38, Sb12 2.65", "Sb12": "H146 1.70, Si24 2.58, Si28 2.58, Si11 2.65", "As145": "H148 1.52, H147 1.53, Si11 2.38", "H146": "Sb12 1.70"}, "loewdin_charges_e": {"Si11": 0.14, "Sb12": 0.44, "As145": 0.04, "H146": -0.02, "mean of all atoms": 0.04}, "moments_muB": {"cell": 1.0, "Si16": 0.17, "Si8": 0.15, "Si3": 0.12}, "gap_eV": {"r²SCAN+rVV10": 0.14, "HSE06-D3(BJ)": 0.24}, "dipole_e_Å": -0.14}]}, "structures": {"about": "Positions in Å of the reacting groups and the atoms that hold them, with the vacuum along +z. The slab is periodic in its plane, so two bonded atoms may be printed a cell apart. The minima and saddles are r²SCAN+rVV10's.", "the path's start": "Si11 8.36 7.69 14.73; Sb12 10.91 7.69 15.43; Si23 7.80 5.64 13.73; Si24 11.43 5.77 13.72; Si27 7.80 9.74 13.73; Si28 11.43 9.61 13.72; As145 7.16 7.67 16.86; H146 7.93 7.59 18.14; H147 6.18 6.56 17.03; H148 6.29 8.87 17.11", "the saddle": "Si11 8.24 7.69 14.83; Sb12 10.84 7.69 15.22; Si23 7.79 5.64 13.77; Si24 11.45 5.67 13.70; Si27 7.79 9.73 13.77; Si28 11.45 9.70 13.70; As145 8.12 7.68 17.23; H146 9.98 7.67 17.02; H147 7.23 6.54 17.68; H148 7.30 8.86 17.67", "the path's end": "Si11 8.10 7.69 14.97; Sb12 10.74 7.69 15.08; Si23 7.80 5.68 13.77; Si24 11.45 5.64 13.67; Si27 7.80 9.70 13.78; Si28 11.45 9.74 13.68; As145 7.31 7.55 17.21; H146 11.38 7.68 16.65; H147 5.91 7.29 16.67; H148 7.06 9.05 17.25"}, "notes_on_the_results": {"doubts": ["In the adsorbed complex the molecule is bonded to Si8, outside the named site. So a value that counts from or to that complex isn't this site's own.", "The program warned of the lowest product in HSE06-D3(BJ) (dispersion reference change).", "Another proposed path, which might be lower, came to nothing in DFT. It reacted in another way first.", "One of the potential's lowest adsorbed complexes reacted as DFT relaxed it, by this step or another, so there may be a way with no barrier, or a deeper well before the saddle."]}, "run_times": ["relaxations with the learned potential PET-MAD and D3(BJ) (144 atoms): 79 s on 8 vCPUs (AMD EPYC).", "r²SCAN+rVV10 relaxation in our DFT code, with the learned potential PET-MAD choosing the steps, 17 runs (144 to 148 atoms): 253 to 2,979 s each on 16 vCPUs (AMD EPYC, Intel Xeon).", "r²SCAN+rVV10 single point in our DFT code, with a search for lower electronic states, 19 runs (144 to 148 atoms): 114 to 822 s each on 16 vCPUs (AMD EPYC, Intel Xeon, Intel Xeon 6975P-C).", "search for the step's paths with the learned potential PET-MAD and D3(BJ), 4 runs (148 to 162 atoms): 4,381 to 9,565 s each on 16 vCPUs (AMD EPYC, Intel Xeon).", "r²SCAN+rVV10 relaxation of a molecule in our DFT code, with the learned potential PET-MAD choosing the steps (4 atoms): 14 s on 8 vCPUs (AMD EPYC).", "r²SCAN+rVV10 single point of a molecule in our DFT code, with a search for lower electronic states (4 atoms): 15 s on 8 vCPUs (AMD EPYC).", "r²SCAN+rVV10 search for saddles and their ends in our DFT code, with the learned potential PET-MAD choosing the steps, 2 runs (148 atoms): 2,972 to 21,373 s each on 16 vCPUs (AMD EPYC, Intel Xeon).", "search for the lowest product with the learned potential PET-MAD and D3(BJ) (148 atoms): 521 s on 16 vCPUs (AMD EPYC).", "rev-vdW-DF2 single point of a molecule in our DFT code, with a search for lower electronic states (4 atoms): 11 s on 8 vCPUs (AMD EPYC).", "RPBE single point of a molecule in our DFT code, with a search for lower electronic states (4 atoms): 7 s on 8 vCPUs (AMD EPYC).", "HSE06-D3(BJ) single point of a molecule in our DFT code, with a search for lower electronic states (4 atoms): 12 s on 8 vCPUs (AMD EPYC).", "rev-vdW-DF2 single point in our DFT code, with a search for lower electronic states, 4 runs (144 to 148 atoms): 135 to 303 s each on 16 vCPUs (AMD EPYC, Intel Xeon, Intel Xeon 6975P-C).", "RPBE single point in our DFT code, with a search for lower electronic states, 4 runs (144 to 148 atoms): 94 to 226 s each on 16 vCPUs (AMD EPYC, Intel Xeon).", "HSE06-D3(BJ) single point in our DFT code, with a search for lower electronic states, 2 runs (144 to 148 atoms): 23 s each on one H200.", "HSE06-D3(BJ) single point in our DFT code, with a search for lower electronic states, 2 runs (148 atoms): 679 to 1,549 s each on 16 vCPUs (AMD EPYC, Intel Xeon).", "r²SCAN+rVV10 force constants by finite differences in our DFT code, 6 runs (144 to 148 atoms): 1,305 to 3,305 s each on 16 vCPUs (AMD EPYC, Intel Xeon, Intel Xeon 6975P-C).", "r²SCAN+rVV10 force constants by finite differences in our DFT code (4 atoms): 38 s on 8 vCPUs (AMD EPYC).", "rev-vdW-DF2 single points on 3 structures in our DFT code, with a search for lower electronic states (148 atoms): 750 s on 16 vCPUs (Intel Xeon).", "RPBE single points on 3 structures in our DFT code, with a search for lower electronic states (148 atoms): 1,541 s on 16 vCPUs (Intel Xeon).", "HSE06-D3(BJ) single points on 3 structures in our DFT code, with a search for lower electronic states (148 atoms): 2,561 s on 16 vCPUs (AMD EPYC)."]}